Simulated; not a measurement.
{"formula": "LuMg2Cr3S8", "space_group": "R-3m", "property": "electric field gradients and quadrupole couplings", "method": {"name": "r²SCAN", "program": "dft", "known_error": "In our tests on 74 crystals, none a known magnet or with a U, 83 quadrupole couplings lay typically 10% from the measured ones, but small ones can be far off, and in four salts with nearly degenerate d orbitals Fe's Mössbauer splittings were mostly 1.6 to 3 times too large."}, "notes": ["The gradients are for atoms at rest. Vzz is the tensor's principal value of largest size. A coupling is the size of eQVzz/h, for the isotope's tabulated quadrupole moment Q (Stone, IAEA, INDC(NDS)-0833, 2021). A site's number counts its element's sites in the structure's order.", "Spin–orbit coupling is left out, which can move the gradients at and beside Lu. In our tests it moved some heavy elements' by next to nothing, and Bi's in Bi₂Se₃ by over half.", "The gradients are those of the magnetic state, whose order, uneven filling of the orbitals or slight distortion can give a site a gradient or an asymmetry that the structure's symmetry forbids. Where it makes a site's atoms differ, the largest is given. An NQR line leaves out the hyperfine field of that order, which would split it.", "The remaining notes are on the crystal's structure and ground state.", "r²SCAN can choose the wrong magnetic order, or give one to a crystal that really has none."], "caution": "The crystal's structure or ground state is in some doubt; see the notes after the results.", "values": {"sites": {"Lu": {"Vzz_1e21_V_per_m2": -7.87, "asymmetry": 0.0, "isotope": "175Lu", "quadrupole_coupling_size_MHz": 664, "highest_NQR_line_MHz": 142}, "Mg": {"Vzz_1e21_V_per_m2": -0.184, "asymmetry": 0.0, "Vzz_axis": "along c (towards a neighbouring S)", "isotope": "25Mg", "quadrupole_coupling_size_MHz": 0.886, "highest_NQR_line_MHz": 0.266}, "Cr": {"Vzz_1e21_V_per_m2": 1.57, "asymmetry": 0.37, "isotope": "53Cr", "quadrupole_coupling_size_MHz": 5.7, "highest_NQR_line_MHz": 2.91}, "S1": {"Vzz_1e21_V_per_m2": -0.31, "asymmetry": 0.0, "isotope": "33S", "quadrupole_coupling_size_MHz": 0.514, "highest_NQR_line_MHz": 0.257}, "S2": {"Vzz_1e21_V_per_m2": -6.54, "asymmetry": 0.15, "isotope": "33S", "quadrupole_coupling_size_MHz": 11.0, "highest_NQR_line_MHz": 5.51}}}, "structure": {"cell": {"a": 7.309, "c": 18.107}, "sites": [["Lu", "3a", 0, 0, 0], ["Mg", "6c", 0, 0, 0.3755], ["Cr", "9d", 0.5, 0, 0.5], ["S", "6c", 0, 0, 0.2374], ["S", "18h", 0.1573, 0.8427, 0.0944]], "relaxed_in": "r²SCAN", "starting_structure": "a calculated one from the Materials Project"}, "ground_state": {"method": "r²SCAN", "program": "dft", "energy_above_hull_meV_per_atom": 37, "magnetic_order": "antiferromagnetic"}, "notes_on_the_results": {"notes": ["The remaining notes are on the crystal's structure and ground state.", "Without a U, the gap in r²SCAN of a compound with moments on an open d shell can be several times too narrow."]}, "run_times": {"this_property": ["r²SCAN single point with electric field gradients (28 atoms, 75 k-points, spin-polarised): 24 s on 16 vCPUs (Intel Xeon)."]}}